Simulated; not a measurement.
{"formula": "HfO2", "space_group": "P4_2/mnm", "property": "point defect", "of": {"defect": "interstitial Hf"}, "method": {"name": "HSE06 supercell at one k-point, with the atoms held where r²SCAN left them after a search in PBEsol, and corrected for its size", "program": "VASP 6.6.1, with our DFT code for the band gap and the permittivities, and pydefect 0.10.1 for the correction"}, "notes": ["Charges from +4 to −4 were calculated, in a supercell of 72 atoms whose images lie 9.7 Å apart. There, at one mean-value k-point, away from Γ, VASP relaxed 28 defect structures with PBEsol, and then, with r²SCAN, the best at each charge that the defect held. A relaxation stops, often at its first step in the second functional, once it is predicted to gain under 4 meV more in the first or 8 meV in the second, and that gain is counted. One that runs out of steps may have up to 50 meV left. The size correction (after Kumagai and Oba) uses a static permittivity of 25 to 29 by axis.", "Where Hf has a partly filled d or f shell, its levels are less sure, since its structures and spins come from semilocal functionals, and a hybrid too can misplace such a shell.", "Each charge's spin was chosen at a k-point that splits degenerate levels, and in PBEsol unless another came close there, so a higher one may be the true one. Only the nearest neighbours are listed, so longer bonds may be left out.", "The remaining notes are on the crystal's structure and ground state.", "The gap in r²SCAN is typically 20 to 30% too narrow, by our tests."], "caution": "Some of these results are doubtful; see the notes after them.", "structure": {"cell": {"a": 4.838, "c": 3.22}, "sites": [["Hf", "2a", 0, 0, 0], ["O", "4f", 0.3051, 0.3051, 0]], "relaxed_in": "r²SCAN", "starting_structure": "a calculated one from the Materials Project"}, "values": {"host_band_gap_eV": 5.63, "stable_charges": [4, 3, 2, 1, 0, -3, -4], "further_charges_may_be_stable": true, "transition_levels": [{"charges": "+4/+3", "above_valence_band_eV": 3.89, "below_conduction_band_eV": 1.75}, {"charges": "+3/+2", "above_valence_band_eV": 4.0, "below_conduction_band_eV": 1.64}, {"charges": "+2/+1", "above_valence_band_eV": 4.74, "below_conduction_band_eV": 0.9}, {"charges": "+1/0", "above_valence_band_eV": 4.78, "below_conduction_band_eV": 0.85}, {"charges": "0/-3", "above_valence_band_eV": 5.29, "below_conduction_band_eV": 0.35}, {"charges": "-3/-4", "above_valence_band_eV": 5.29, "below_conduction_band_eV": 0.35}]}, "ground_state": {"method": "r²SCAN", "program": "our DFT code", "energy_above_hull_meV_per_atom": 41, "magnetic_order": "none"}, "notes_on_the_results": {"notes": ["VASP then ran HSE06 on nine of the defect's structures and on the perfect cell, with the atoms held. Those are the states that were stable in r²SCAN or might become so, with any other spin that lay lowest in PBEsol but that neither of the two could hold, and the hybrid hasn't tested any other charge. The valence-band top is the perfect cell's highest level, moved by r²SCAN's step from its k-point to the true top, and the gap of 5.6 eV is HSE06's by our DFT code. These values leave out spin–orbit coupling, which hardly changes the ground state's gap.", "As the Fermi level rises through the gap, the defect's charge goes from +4 to +3, then +2, then +1, then 0, then −3, then −4. (+4/+3) lies 3.89 eV above the valence-band top and 1.75 eV below the conduction-band bottom. (+3/+2) lies 4.00 eV above the valence-band top and 1.64 eV below the conduction-band bottom. (+2/+1) lies 4.74 eV above the valence-band top and 0.90 eV below the conduction-band bottom. (+1/0) lies 4.78 eV above the valence-band top and 0.85 eV below the conduction-band bottom. (0/−3) lies 5.29 eV above the valence-band top and 0.35 eV below the conduction-band bottom. It takes more than one electron at once, but there the charge −1 lies 0.03 eV higher and −2 lies 0.07 eV higher, so near that a negative U isn't shown. (−3/−4) lies 5.29 eV above the valence-band top and 0.35 eV below the conduction-band bottom.", "Counting from the valence-band top, the study from r²SCAN's energies, in the same gap, has (+4/+3) at 3.81 eV; (+3/+2) at 3.92 eV; (+2/+1) at 4.64 eV; (+1/0) at 4.67 eV; (0/−1) at 5.15 eV; (−1/−2) at 5.17 eV; (−2/−3) at 5.17 eV; (−3/−4) at 5.18 eV.", "At a charge of +4, it has 6 O at 1.99 to 2.09 Å. At a charge of +3, with one unpaired electron and 48% of the atoms' spin on one Hf, it has 6 O at 2.03 to 2.14 Å. At a charge of +2, it has 6 O at 2.07 to 2.17 Å. At a charge of +1, with one unpaired electron and 45% of the atoms' spin on one Hf, it has 6 O at 2.14 to 2.20 Å. At a charge of 0, it has 6 O at 2.20 to 2.23 Å.", "The charges +3 and +1 are stable by 0.05 eV at most, which is within this method's error, so they may not all be stable. HSE06 often makes so wide a gap too narrow, by a few tenths of an eV or, in the widest, by over 2 eV, so levels may lie further from one edge or both than is given, and one just inside the true gap may be missed.", "The remaining notes are on the crystal's structure and ground state.", "The crystal lies 41 meV per atom above another structure of this formula, a measured one (COD 1528988) in space group P2_1/c."], "on_the_method": {"known_error": "This sort of defect wasn't checked systematically, but donors' levels deeper than 0.1 eV were 0.3 eV from measured ones on average, and anion vacancies' 0.5 eV."}}, "run_times": {"this_property": ["Our DFT code, r²SCAN single point (6 atoms, 175 k-points): 6 s on 4 vCPUs (Intel Xeon).", "Our DFT code, HSE06 single point with band energies (6 atoms, 64 k-points, bands at 1 k-point): 12 s on 16 vCPUs (Intel Xeon).", "Our DFT code, r²SCAN single point with band energies (6 atoms, 250 k-points, bands at 4 k-points): 4 s on 4 vCPUs (Intel Xeon).", "Our DFT code, r²SCAN DFPT Γ-point phonons, permittivity and Born charges with their ground state (6 atoms, 175 k-points, further k-points of its own for the field's response): 26 s on 4 vCPUs (Intel Xeon).", "pydefect, finite-size charge corrections, 40 runs: 1 to 3 s each on 4 vCPUs (AMD EPYC), summing to 85 s.", "Its runs, timed or not, include those on the perfect crystal, and the semilocal search for the defect's structures."]}}